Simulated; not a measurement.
{"formula": "RbCuPS4", "space_group": "I4/mcm", "property": "Bader charges", "method": {"name": "r²SCAN+rVV10, with Bader's analysis of the density", "program": "our DFT code", "known_error": "In our tests on over 100 crystals, our DFT code's and VASP's mean charges of an element differed by 0.01 e in the median, and by about 0.3 e at most, in perchlorates, where our DFT code's match a calculation with all the electrons."}, "notes": ["A Bader charge is not an oxidation state: in a salt it's usually smaller, and in an alloy it also counts how the atoms share the space.", "Our own script averages the atoms' charges, and gives any maximum of the density on a bond between two like atoms of a non-metal or metalloid to those atoms.", "The remaining notes are on the crystal's structure and ground state.", "Without a U, the gap in r²SCAN+rVV10 of a compound with moments on an open d shell can be several times too narrow.", "r²SCAN+rVV10 can choose the wrong magnetic order, or give one to a crystal that really has none."], "structure": {"cell": {"a": 8.111, "c": 12.01}, "sites": [["Rb", "4a", 0, 0, 0.25], ["Cu", "4d", 0, 0.5, 0], ["P", "4b", 0, 0.5, 0.25], ["S", "16l", 0.1368, 0.6368, 0.1402]], "relaxed_in": "r²SCAN+rVV10", "starting_structure": "a calculated one from the Open Quantum Materials Database"}, "values": {"mean_charges_e": {"Rb": 0.84, "Cu": 0.72, "P": 1.57, "S": -0.78}, "mean_basin_volumes_Å3": {"Rb": 27.4, "Cu": 16.4, "P": 10.4, "S": 32.2}}, "ground_state": {"method": "r²SCAN+rVV10", "program": "our DFT code", "energy_above_hull_meV_per_atom": 30, "magnetic_order": "antiferromagnetic"}, "notes_on_the_results": {"notes": ["The basins leave out 7% of the cell, where the density is under 0.001 electrons per bohr³."]}, "run_times": {"this_property": ["Our DFT code, r²SCAN+rVV10 single point with Bader charges (28 atoms, 75 k-points, spin-polarised): 18 s on 16 vCPUs (AMD EPYC)."]}}